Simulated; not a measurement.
{"title": "A matched pair for the selective deposition of Ru: Ru(tmm)(CO)₃, with no inhibitor, on Ru(0001) and on La₂O₃", "precursor": "Ru(tmm)(CO)₃ [tricarbonyl(trimethylenemethane)ruthenium]", "co-reactant": "H₂ [hydrogen]", "series": ["Selective deposition: each precursor, with no inhibitor, on two surfaces. The first is bare Ru(0001), and the second is hydroxylated hexagonal La₂O₃(0001), with 10.0 OH per nm²", "Selective deposition: Ru(tmm)(CO)₃ [tricarbonyl(trimethylenemethane)ruthenium], with no inhibitor, on two surfaces. The first is bare Ru(0001), and the second is each member in turn"], "method": "Plane-wave PAW DFT, on periodic slabs. Learned potentials quenched any glass and proposed the poses and paths, and r²SCAN+rVV10 refined the lowest, so it gives the structures, bond lengths and charges. The other functionals' energies are single points on those structures, with hybrids only where the slab has a gap. A lower pose or path may exist, and only a few sorts of first reaction were searched.", "known_errors": "Such calculations failed our test of whether they predict a measured selectivity. A kinetic rule, which we fixed beforehand, turned their energies into a call of growth on one surface, on the other, or with no selectivity. It was right for 22 of 50 published cases (44%), where always saying “no selectivity” is right for 25. Of the 25 selective cases it got 6 and had 3 backwards, and it called 9 of the other 25 selective. Where all the functionals agreed it was right for 19 of 38. On 24 further cases it got 11, as does that same guess. This tests the slabs, the energies and that rule together, and says nothing of any one energy's accuracy. The simpler comparisons of rates that are given here weren't tested themselves, and neither they nor the methods' agreement should be read as a forecast of whether or where a film grows. Each surface is one small, ideal patch, which is taken to stay as it is. A rate is that of the most reactive site that was found, however scarce, so a face with few such sites can seem as reactive as one with many. Steps, grain boundaries, dirt, later reactions, the precursor's decomposition in the gas and the growth of nuclei are left out, so a ratio of first steps' rates isn't a film's selectivity. This method's transition states missed our check against measurements: r²SCAN+rVV10 put 18 of 19, mostly of small molecules on silicon and metals, lower against the gas than experiments do, and was off by 0.38 eV on average (76% of their mean size, or 3.7 decades in a rate at 250 °C), and rev-vdW-DF2 by 0.30 eV (59%). A second check judged r²SCAN+rVV10's mean errors by pass marks that we fixed beforehand. Its measurements are mostly of small molecules, and its desorptions mostly of weakly bound ones, near 200 K. The 55 free-energy barriers to desorption from metals were 22% off, mostly too high, which passes, but is no better than guessing one value for all (rev-vdW-DF2 was 30% off, mostly too low, and misses). Without Au and Ag r²SCAN+rVV10's error is 32%, which would miss. The 31 on bare oxides and graphite were 18% off, which passes (rev-vdW-DF2 was 29% off, and misses). The 20 prefactors of desorption were 1.5 decades off, mostly too high, which only just passes, but is no better than guessing one value for all. The 16 free-energy barriers to a first reaction on metals were 26% off, mostly too low, which misses (rev-vdW-DF2 was 26% off, mostly too low, and misses). The 14 free-energy barriers to a layer's decomposition on metals were 51% off, mostly too high, which misses, and is no better than guessing one value for all (rev-vdW-DF2 was 50% off, and misses). The worst was four times too high, in a perfect layer that left its fragments no free site, and 3 more layers gave no value. The 10 chances that a precursor reacts at a collision were 4.2 decades off, too high in 8, which misses, and is no better than guessing one value for all (rev-vdW-DF2 was 4.0 decades off, too high in 8, and misses). About half of those references are our estimates from the dose that saturates a face, whereas the calculation is for its best site. The 12 chances that H₂ or CH₄ reacts at a collision with a metal were 1.6 decades off, too high in 12, which passes (rev-vdW-DF2 was 1.0 decades off, too high in 10, and passes). The 43 full layers' densities were 27% off, which misses. On metals the outcome was right for 42 of 43 molecules that react on heating, and 18 of 27 that leave whole, which misses. Another 5 of its slowest cases hadn't ended. No rate was checked for a precursor of Mo, Ru or Hf, on a native oxide, or for any precursor on a layer. The La₂O₃ slab isn't in its lowest form. The values here count from the slab as it was prepared, unless they say otherwise. We didn't test whether a state has taken a lower form.", "definitions": "Energies are electronic ones, in eV, with no zero-point term. A binding energy, a top and a reaction energy count from the surface and the molecule apart, and are negative where they lie lower. A reaction's top is its highest saddle, or what stands in for one, and its products may lie higher still. Its barrier is that top above the whole molecule's bound state, as it's given. No barrier was searched between that state and the gas or a path's start, so the desorption barrier is taken as the binding's size. A reaction's values are those of the site where its path was followed, and its product may lie lower at another. A table of the fastest reaction's rates takes each method's own fastest at each temperature. A star marks what is bound to the surface, and ·H a molecule or ligand that has taken up a hydrogen.", "rates": {"about": "Rates are by transition-state theory, from each named method's energies on r²SCAN+rVV10's structures, with a value for each temperature. The spread is the range of the methods' logarithms. rev-vdW-DF2 and optB88-vdW are close kin, so their agreement shows little. Gases are ideal, with their translation, rigid rotation, symmetry number and spin. Calculated vibrations are r²SCAN+rVV10's harmonic ones, of the whole molecule and of the surface's light atoms that it engages. A small imaginary one counts as real, and any under 50 cm⁻¹ is raised to that. Estimated vibrations come from a rule of ours, which turns a gas's rigid motions into soft vibrations and is fitted to calculated ones, so their prefactors are only typical ones. On 919 calculated states, most of them outside that fit, it misses the free energy's thermal part by 12% on average (about 13-fold in a rate at 280 °C), and by far more with bulky ligands, so it's shifted to match a like calculated state where there is one. Every site is taken to cover 0.2 nm², to match the calculated one, to ignore its neighbours and to trap each molecule that strikes it while it's empty. Desorption follows from that by detailed balance. “At once” marks a constant over kT/h, about 10¹³ s⁻¹, where this theory fails and no spread is given. A reaction's rate is how fast an unreacted site is converted for good, if that were its only reaction. A product can fall back until its by-product leaves, or until a further step uses it up, which is assumed to take a second. Only the time that a site spends unreacted is counted, so a rate can exceed that step's. An H atom that splits off an arriving molecule on a metal is assumed not to return. The rate includes the wait for a molecule, so it can't exceed the collisions, and methods that all reach that limit may still differ on the barrier. Tunnelling, other conformers and a weakly bound molecule's free gliding are left out, so the spread isn't the whole error. These are single steps on an ideal face, and not rates of growth.", "celsius": [150, 250, 350], "pressures_Pa": {"precursor": 10, "co-reactant": 100}}, "surfaces": {"Ru(0001)": {"is": "bare Ru(0001)", "work_function_eV": {"r²SCAN+rVV10": 5.15}}, "La₂O₃": {"is": "hydroxylated hexagonal La₂O₃(0001), with 10.0 OH per nm²", "note": "The ending has many forms. This is the lowest that a search found in this cell, and an adsorbate may bring about a lower one.", "slab's_band_edges_from_the_vacuum_eV": {"r²SCAN+rVV10": {"highest_filled": -4.61, "lowest_empty": -0.85}, "HSE06-D3(BJ)": {"highest_filled": -5.22, "lowest_empty": -0.83}}}}, "precursor_on_the_clean_surfaces": {"Ru(0001)": {"cell": "1.01 nm², 64 atoms before the gas, 3×3 k-points and 540 eV", "doubts": ["Some of these results are doubtful; see the notes after them."], "whole_molecule": {"held_by": "10 bonds between its C and the face's Ru, 3 bonds between its Ru and the face's Ru and 1 bond between its O and the face's Ru", "shortest_distances_Å": {"its C to the face's Ru": 2.0, "its Ru to the face's Ru": 2.66, "its O to the face's Ru": 2.19}, "its_most_stretched_bond": "Ru–C, by 61%", "bader_charge_of_the_bound_molecule_e": -1.39, "binding_energy_eV": {"r²SCAN+rVV10": -4.17, "rev-vdW-DF2": -3.54, "optB88-vdW": -3.2, "spread": "0.97 eV (23%)"}, "vibrations": "calculated", "desorption": {"log10_prefactor_per_second_at_250_C": 18.9, "log10_rate_constant_per_second": {"r²SCAN+rVV10": [-32.3, -22.5, -15.8], "rev-vdW-DF2": [-24.7, -16.3, -10.7], "optB88-vdW": [-20.7, -13.1, -8.0], "spread": [11.6, 9.4, 7.8]}}}, "fastest_reaction_by_r²SCAN+rVV10_at_250_C": {"equation": "Ru(tmm)(CO)₃ → C₇H₅O₃Ru* + H*, by C–H scission", "doubts": ["Its top is the highest structure on the lowest way through all that DFT's search calculated, and may be no true saddle.", "Some of these results are doubtful; see the notes after them."], "sort": "scission of one of its C–H bonds", "lengths_at_its_top_Å": {"C–H, parting": 1.57}, "bader_charge_of_the_gas's_atoms_at_its_end_e": -1.74, "barrier_eV": {"r²SCAN+rVV10": 0.26, "rev-vdW-DF2": 0.26, "optB88-vdW": 0.31, "spread": "0.05 eV (19%)"}, "top_eV": {"r²SCAN+rVV10": -3.91, "rev-vdW-DF2": -3.27, "optB88-vdW": -2.89, "spread": "1.02 eV (26%)"}, "vibrations": "calculated", "log10_prefactor_per_second_at_250_C": 13.1, "notes_on_the_results": {"doubts": ["An approximate top stands in for its transition state, so its rate is rough."]}}, "other_reactions": [{"equation": "Ru(tmm)(CO)₃ → Ru(tmm)(CO)₂* + CO*", "doubts": ["Some of these results are doubtful; see the notes after them."], "r²SCAN+rVV10": {"top_eV": -3.94}, "notes_on_the_results": {"doubts": ["At 250 °C its product mostly falls back.", "Its top has no imaginary vibration among the atoms that were moved, so it's very flat, or needs more of the face to move.", "Its reaction energy is that of a lower form of the product, to which no way was calculated."]}}], "notes_on_the_results": {"doubts": ["The bound molecule has a bond far longer than in the gas (Ru–C, by 61%), so it's only loosely called whole. Its binding, and the barriers that count from it, are those of a molecule that has already opened or partly come apart."]}}, "La₂O₃": {"cell": "1.20 nm², 108 atoms before the gas, 1×1 k-points and 540 eV", "doubts": ["Some of these results are doubtful; see the notes after them."], "whole_molecule": {"held_by": "no bond or hydrogen bond, going by distances", "shortest_distances_Å": {"its H to the face's La": 3.03}, "bader_charge_of_the_bound_molecule_e": -0.04, "binding_energy_eV": {"r²SCAN+rVV10": -0.76, "rev-vdW-DF2": -0.59, "optB88-vdW": -0.8, "HSE06-D3(BJ)": -0.93, "ωB97M-V": -0.75, "spread": "0.34 eV (45%)"}, "vibrations": "calculated", "desorption": {"log10_prefactor_per_second_at_250_C": 17.1, "log10_rate_constant_per_second": {"r²SCAN+rVV10": [9.4, 10.9, 11.9], "rev-vdW-DF2": [11.4, 12.5, "at once"], "optB88-vdW": [8.9, 10.5, 11.5], "HSE06-D3(BJ)": [7.4, 9.3, 10.5], "ωB97M-V": [9.5, 10.9, 11.9], "spread": [4.0, 3.2, null]}}}, "fastest_reaction_by_r²SCAN+rVV10_at_250_C": {"equation": "Ru(tmm)(CO)₃ → RuC₇H₆O₃*, with new covalent bonds, and then H₂O leaves to the gas, having formed from the face's own OH groups", "doubts": ["Some of these results are doubtful; see the notes after them."], "sort": "a reaction in which the face's O–H bond parts", "lengths_at_its_top_Å": {"O–H, parting": 1.0, "C–O, forming": 1.95}, "barrier_eV": {"r²SCAN+rVV10": 0.57, "rev-vdW-DF2": 0.57, "optB88-vdW": 0.58, "HSE06-D3(BJ)": 0.71, "ωB97M-V": 0.75, "spread": "0.18 eV (32%)"}, "top_eV": {"r²SCAN+rVV10": -0.19, "rev-vdW-DF2": -0.01, "optB88-vdW": -0.22, "HSE06-D3(BJ)": -0.22, "ωB97M-V": -0.01, "spread": "0.21 eV (111%)"}, "reaction_energy_with_the_by_product_in_the_gas_eV": {"r²SCAN+rVV10": -0.26, "rev-vdW-DF2": -0.12, "optB88-vdW": -0.22, "HSE06-D3(BJ)": -0.48, "ωB97M-V": -0.02, "spread": "0.46 eV (177%)"}, "desorption_barrier_of_the_by_product_eV": {"r²SCAN+rVV10": 1.01, "rev-vdW-DF2": 0.9, "optB88-vdW": 0.94, "HSE06-D3(BJ)": 0.93, "ωB97M-V": 0.97, "spread": "0.11 eV (11%)"}, "vibrations": "calculated", "log10_prefactor_per_second_at_250_C": 11.9, "notes_on_the_results": {"doubts": ["Its by-product was taken away and the rest relaxed. A short scan of any bond that held it met nothing harder than the reaction itself, but no saddle was searched for, so the rate is an upper limit."]}}, "other_reactions": [{"equation": "O–H* + Ru(tmm)(CO)₃ → O–Ru(CO)₃(tmm·H)*", "doubts": ["Some of these results are doubtful; see the notes after them."], "r²SCAN+rVV10": {"top_eV": 0.21}, "notes_on_the_results": {"doubts": ["At 250 °C its product mostly falls back.", "Its saddle is very loose, or another motion's."]}}, {"equation": "Ru(tmm)(CO)₃ → Ru(tmm)(CO)₂* + CO", "doubts": ["Some of these results are doubtful; see the notes after them."], "r²SCAN+rVV10": {"top_eV": 0.8, "reaction_energy_with_the_by_product_in_the_gas_eV": 0.67}, "notes_on_the_results": {"doubts": ["Another proposed path, which might be lower, came to nothing in DFT."]}}], "notes_on_the_results": {"doubts": ["The face has rearranged under the bound molecule, in that 1 of its La–O bonds parted. The binding includes that, and no barrier to it was searched for."]}}}, "co_reactant_on_the_clean_surface": {"Ru(0001)": {"cell": "1.01 nm², 64 atoms before the gas, 3×3 k-points and 510 eV", "doubts": ["Some of these results are doubtful; see the notes after them."], "whole_molecule": {"held_by": "2 bonds between its H and the face's Ru", "shortest_distances_Å": {"its H to the face's Ru": 1.7}, "its_most_stretched_bond": "H–H, by 28%", "bader_charge_of_the_bound_molecule_e": -0.07, "binding_energy_eV": {"r²SCAN+rVV10": -0.68, "rev-vdW-DF2": -0.51, "optB88-vdW": -0.43, "spread": "0.25 eV (37%)"}, "vibrations": "calculated", "desorption": {"log10_prefactor_per_second_at_250_C": 14.7, "log10_rate_constant_per_second": {"r²SCAN+rVV10": [7.1, 8.5, 9.5], "rev-vdW-DF2": [9.1, 10.2, 10.9], "optB88-vdW": [10.1, 11.0, 11.6], "spread": [3.0, 2.5, 2.1]}}}, "fastest_reaction_by_r²SCAN+rVV10_at_250_C": {"equation": "H₂ → H* + H*", "doubts": ["Some of these results are doubtful; see the notes after them."], "sort": "scission of its H–H bond", "lengths_at_its_top_Å": {"H–H, parting": 1.17}, "bader_charge_of_the_gas's_atoms_at_its_end_e": -0.56, "barrier_eV": {"r²SCAN+rVV10": 0.02, "rev-vdW-DF2": 0.03, "optB88-vdW": 0.04, "spread": "0.02 eV"}, "top_eV": {"r²SCAN+rVV10": -0.66, "rev-vdW-DF2": -0.48, "optB88-vdW": -0.38, "spread": "0.28 eV (42%)"}, "reaction_energy_eV": {"r²SCAN+rVV10": -1.38, "rev-vdW-DF2": -1.17, "optB88-vdW": -1.04, "spread": "0.34 eV (25%)"}, "vibrations": "calculated", "notes_on_the_results": {"doubts": ["By r²SCAN+rVV10 at 250 °C its H could return within a second, so its rate holds only if that H is carried off."]}}, "log10_rate_of_the_fastest_reaction_per_site_per_second": {"r²SCAN+rVV10": [6.3, 6.2, 6.2], "rev-vdW-DF2": [6.3, 6.2, 6.2], "optB88-vdW": [6.3, 6.2, 6.2], "spread": [0.0, 0.0, 0.0]}, "notes_on_the_results": {"doubts": ["The bound molecule has a bond far longer than in the gas (H–H, by 28%), so it's only loosely called whole."]}}}, "comparison": {"about": "These are calculated steps on ideal slabs, and no forecast of whether or where a film grows, even where the methods agree. A rule that we built on such steps called 22 of 50 published cases of selective deposition rightly (44%), where always saying “no selectivity” gets 25. What follows comes from the same states as the rates above. The precursor's uptake is how often an empty site gains it for at least a second. Where the bound molecule stays that long, every collision is assumed to count, less any that a calculated saddle before that state turns back. Otherwise it's the collisions times the chance of its likeliest reaction that leaves its central atom there. It has a range where a product can fall back or carry that atom off, or where the whole molecule, if it ignored its neighbours, would fill most sites but leaves within a second, as the further step that uses that state up takes a second or no time. Where r²SCAN+rVV10 has a by-product leave within that second, its calculated exit is the further step, and gives no range.", "log10_of_the_precursor's_uptake_on_Ru(0001)_over_that_on_La₂O₃": {"r²SCAN+rVV10": [4.0, 4.2, 4.4], "rev-vdW-DF2": [6.0, 5.9, 5.8], "optB88-vdW": [3.6, 3.9, 4.1], "spread": [2.4, 2.0, 1.7]}, "at_250_C": "By r²SCAN+rVV10, on Ru(0001) the precursor binds by 4.2 eV and stays, and is assumed to be taken up at every collision, which is an upper limit, as any barrier on its way in is left out. On Ru(0001) its bound state already has a bond far longer than in the gas, and so is partly reacted. On La₂O₃ the precursor is taken up by reacting (Ru(tmm)(CO)₃ → RuC₇H₆O₃*, with new covalent bonds, and then H₂O leaves to the gas, having formed from the face's own OH groups), at about 10^0 s⁻¹. On La₂O₃ part of that reaction's way has no calculated top, so the rate may be too high. Its calculated uptake is at least tenfold faster on Ru(0001) by all 3 methods. It's over 1 s⁻¹ on both by optB88-vdW."}}